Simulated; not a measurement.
{"formula": "MgHf4Zr5", "space_group": "P4/mmm", "property": "relaxed structure and formation energy", "method": {"name": "r²SCAN", "program": "dft", "known_error": "On alloys and other crystals with few anions or none in our tests, it missed measured formation enthalpies by 0.05 eV per atom and volumes by 1.5% on average. Its competing phases and elements may have used any of our builds. Put on one zero, their energies agreed within 0.13 meV per atom in nine of ten, but about one magnetic run in fifty ended in another state."}, "notes": ["A learned potential took the relaxation's first steps, and DFT finished it. No distortion of lower symmetry was looked for, except any that an order of spins or orbitals brings, so the crystal may be unstable against one.", "The values with spin–orbit coupling rest on a further run, with no atom moved. All the others leave it out.", "The hull is built from a list of measured and predicted phases of these elements, in the same method. Most of those were relaxed by a learned potential and then loosely by DFT, which in a few left the potential's cell as it was.", "In our tests the cohesive energies of 22 transition metals missed by 0.4 eV per atom on average, and a compound carries its elements' errors in proportion.", "The states at the Fermi level are averaged over about 0.1 eV.", "A label such as Hf1 counts that element's sites, in the structure's order.", "The formation energy is relative to hcp Mg, hcp Hf and ω-Zr (lower in r²SCAN than its usual form).", "Our list of phases has no other structure of this formula, so none was compared."], "structure": {"cell": {"a": 3.172, "c": 22.815}, "sites": [["Mg", "1a", 0, 0, 0], ["Hf", "2g", 0, 0, 0.2015], ["Hf", "2g", 0, 0, 0.401], ["Zr", "1d", 0.5, 0.5, 0.5], ["Zr", "2h", 0.5, 0.5, 0.1059], ["Zr", "2h", 0.5, 0.5, 0.3016]], "relaxed_in": "r²SCAN", "before_relaxation": {"source": "a calculated one from the Alexandria database", "space_group": "P4/mmm", "cell": {"a": 3.18, "c": 22.672}, "sites": [["Mg", "1a", 0, 0, 0], ["Hf", "2g", 0, 0, 0.2015], ["Hf", "2g", 0, 0, 0.4008], ["Zr", "1d", 0.5, 0.5, 0.5], ["Zr", "2h", 0.5, 0.5, 0.1052], ["Zr", "2h", 0.5, 0.5, 0.3013]]}}, "values": {"formation_energy_eV_per_atom": 0.049, "energy_above_hull_meV_per_atom": 73, "cohesive_energy_eV_per_atom": 5.51, "band_gap_eV": 0.0, "states_at_fermi_level_per_eV_per_atom": 1.16, "unenhanced_sommerfeld_coefficient_mJ_per_K2_per_mol_of_atoms": 2.74, "density_g_per_cm3": 8.64, "volume_Å3_per_atom": 22.95, "magnetic_order": "none", "formation_energy_with_spin_orbit_eV_per_atom": 0.046, "band_gap_with_spin_orbit_eV": 0.0, "states_at_fermi_level_with_spin_orbit_per_eV_per_atom": 1.16, "dimensions_of_bonding": 3, "is_polar": false, "nearest_neighbours_Å": {"Hf–Zr": 3.13, "Hf–Hf": 3.17, "Mg–Mg": 3.17, "Zr–Zr": 3.17}, "neighbours": {"Mg": "4 Mg at 3.17 Å and 8 Zr at 3.30 Å [cuboctahedron]", "Hf1": "8 Zr (4 at 3.13 and 4 at 3.20 Å) and 4 Hf at 3.17 Å [cuboctahedron]", "Hf2": "4 Hf at 3.17 Å and 8 Zr (4 at 3.18 and 4 at 3.19 Å) [cuboctahedron]", "Zr1": "4 Zr at 3.17 Å and 8 Hf at 3.18 Å [cuboctahedron]", "Zr2": "4 Hf at 3.13 Å, 4 Zr at 3.17 Å and 4 Mg at 3.30 Å [cuboctahedron]", "Zr3": "4 Zr at 3.17 Å and 8 Hf (4 at 3.19 and 4 at 3.20 Å) [cuboctahedron]"}, "lowest_mixture_of_other_formulas": [{"formula": "HfZr2", "space_group": "P6/mmm", "share_of_atoms": 0.75, "formation_energy_eV_per_atom": -0.03, "structure_is_from": "OQMD"}, {"formula": "MgHf", "space_group": "P4/nmm", "share_of_atoms": 0.2, "formation_energy_eV_per_atom": -0.007, "structure_is_from": "Alexandria"}, {"formula": "Hf", "share_of_atoms": 0.05}], "energy_above_that_mixture_meV_per_atom": 73}, "notes_on_the_results": {"notes": ["No lower state came from starting with parallel or opposed spins."]}, "run_times": {"relaxation_and_ground_state": ["The learned potential PET-MAD, first guess at the structure, which DFT may not use (10 atoms): 13 s on 4 vCPUs (Intel Xeon).", "r²SCAN single point, 20 runs: from 11 s (10 atoms, 162 k-points, light settings) to 83 s (20 atoms, 64 k-points, spin-polarised, light settings) on 4 vCPUs, summing to 12 min.", "r²SCAN single point, 2 runs (20 atoms, 81 k-points, spin-polarised, light settings): 16 to 18 s each on 16 vCPUs (AMD EPYC).", "r²SCAN relaxation (10 atoms, 162 k-points, 6 steps): 44 s on 4 vCPUs (Intel Xeon).", "r²SCAN single point with band energies (10 atoms, 196 k-points, bands at 120 k-points): 12 s on 16 vCPUs (AMD EPYC).", "r²SCAN single point with density of states (10 atoms, 98 k-points, 784-point k-mesh for the density of states): 24 s on 4 vCPUs (AMD EPYC).", "r²SCAN+SOC single point with density of states (10 atoms, 98 k-points, 784-point k-mesh for the density of states): 32 s on 16 vCPUs (AMD EPYC).", "Together these used 72 vCPU-minutes."]}}